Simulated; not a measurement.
{"formula": "Hf3Zr3NiBi2", "space_group": "P-62m", "property": "electric field gradients and quadrupole couplings", "method": {"name": "r²SCAN", "program": "our DFT code", "known_error": "In our tests on 74 crystals, 83 quadrupole couplings of various elements lay typically 10% from the measured ones, and within 25% four times in five, though small ones can be far off."}, "notes": ["The gradients are for atoms at rest. Vzz is the tensor's principal value of largest size. A coupling is the size of eQVzz/h, for the isotope's tabulated quadrupole moment Q (Stone, IAEA, INDC(NDS)-0833, 2021, and for Bi arXiv:2503.19488). The gradients are calculated with harder PAW data than usual, which can change the gradients at elements other than Bi by about a tenth.", "Spin–orbit coupling is left out, which can move the gradients at and beside Hf and Bi. In our tests it moved some heavy elements' by next to nothing, and Bi's in Bi₂Se₃ by over half.", "The gradient at Ni is less sure than the known error says. In our repeats of gradients over 0.3 × 10²¹ V/m² that passed our other checks, our DFT code's and VASP's sizes differed by over a quarter at 17 of 48 sites of Ni and 12 of 44 of Ir, against 4% of all others."], "caution": "Some of these results are doubtful; see the notes after them.", "structure": {"cell": {"a": 7.815, "c": 3.699}, "sites": [["Hf", "3f", 0.2327, 0, 0], ["Zr", "3g", 0.6058, 0, 0.5], ["Ni", "1b", 0, 0, 0.5], ["Bi", "2c", "1/3", "2/3", 0]], "relaxed_in": "r²SCAN", "starting_structure": "a calculated one from the Open Quantum Materials Database"}, "values": {"sites": {"Hf": {"Vzz_1e21_V_per_m2": -10.1, "asymmetry": 0.25, "isotope": "177Hf", "quadrupole_coupling_size_MHz": 822, "highest_NQR_line_MHz": 175}, "Zr": {"Vzz_1e21_V_per_m2": 6.48, "asymmetry": 0.82, "isotope": "91Zr", "quadrupole_coupling_size_MHz": 27.6, "highest_NQR_line_MHz": 7.51}, "Ni": {"Vzz_1e21_V_per_m2": 5.36, "asymmetry": 0.0, "isotope": "61Ni", "quadrupole_coupling_size_MHz": 21.0, "highest_NQR_line_MHz": 10.5}, "Bi": {"Vzz_1e21_V_per_m2": 0.11, "asymmetry": 0.0, "Vzz_axis": "along c", "isotope": "209Bi", "quadrupole_coupling_size_MHz": 1.08, "highest_NQR_line_MHz": 0.18}}}, "ground_state": {"method": "r²SCAN", "program": "our DFT code", "energy_above_hull_meV_per_atom": 0, "magnetic_order": "none"}, "notes_on_the_results": {"notes": ["At Bi, a coarser mesh of k-points changes the gradient by 18%.", "By Löwdin's projections, Bi's p orbital along the axis of Vzz holds 1.21 electrons, and the two across it 1.25 each on average. These counts move charge from anions to cations, so they compare only between sites with like neighbours, and to about 0.03 electron. In our tests an imbalance of under 0.2 electron followed the gradient poorly.", "At Hf, Zr and Ni, a coarser mesh of k-points may change the gradient by up to a quarter, or by 0.04 × 10²¹ V/m² where it is small.", "Where the asymmetry is near 1, Vzz's sign and axis say little."]}, "run_times": {"this_property": ["Our DFT code, r²SCAN single point with electric field gradients (9 atoms, 2,662 k-points, 800 eV cutoff): 83 s on 16 vCPUs (AMD EPYC).", "Our DFT code, r²SCAN single point with electric field gradients (9 atoms, 1,088 k-points, 800 eV cutoff): 2.7 min on 4 vCPUs (AMD EPYC).", "Our DFT code, r²SCAN single point (9 atoms, 637 k-points): 54 s on 4 vCPUs (AMD EPYC).", "Together these used 36 vCPU-minutes."]}}